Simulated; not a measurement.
{"material": "amorphous Al₀.₆Ta₀.₄O₁.₉ on monolayer MoS₂", "family": "amorphous insulators on monolayer channels", "design": {"channel": "MoS2", "host": "Al", "guest": "Ta", "share": 0.4, "nitrogen": 0}, "what": "one cell of amorphous Al₀.₆Ta₀.₄O₁.₉", "formula": "Al23Ta15O72", "method": "Quenched from the melt with the learned potential PET-MAD, which also gave the vibrations, and relaxed with its cell in r²SCAN (our DFT code). The gap with vibrations is from one snapshot, so its difference from the gap at rest is noisy. A gap is at Γ. It passes over one filled level for every 20 anions, and up to as many empty ones that are spread over fewer than ten atoms. The optical permittivity is from r²SCAN in VASP.", "check_against_measurements": {"summary": "This method failed its check, against 20 barriers for holes by photoemission on MoS₂ and WS₂ of one or more layers. A change of insulator was 1.31 eV off (root mean square), where 0.5 was allowed and predicting no change gives 1.28. The values were 1.0 eV off, and the worst, one each of TiO₂ and ZnO, 2.5 eV. Three changes of channel on silica were 0.95 eV off, against 0.57. Six conduction edges by internal photoemission were from 0.4 eV too low to 1.4 eV too high. These figures are from before hydrogen was tethered to the anions in the melt. The channel's gap, which the barrier for electrons subtracts, is unchecked, as are the density, the permittivity and the bonds.", "properties": {}}, "caveats": ["By our own rule, a cell is partly crystallised if its cations' strongest Bragg peak is over half a perfect crystal's. Glassy ones have 0.15 to 0.4 of it, and some lie between.", "The hybrid's gaps of these glasses can miss those of real films by about 2 eV either way. Silica's is 9.9 eV against a measured 8.9 (Afanas'ev and Stesmans, 2000)."], "quench_ps": 13.8, "partly_crystallised": false, "density_g_cm3": 5.045, "optical_permittivity_zz": 3.116, "gap_ev": {"r2scan": 4.565, "hse06": 5.66, "dielectric_dependent_pbe0": 7.125, "dielectric_dependent_pbe0_with_vibrations": 7.035}, "cations": {"Al": {"anions_around": 4.435, "median_bond_angstrom": 1.801}, "Ta": {"anions_around": 5.8, "median_bond_angstrom": 1.968}}, "largest_force_left_ev_angstrom": 0.039, "structure_from_learned_potential": {"lattice_angstrom": [[11.412, 0.0, 0.0], [0.0, 11.412, 0.0], [0.0, 0.0, 11.412]], "sites_fractional": [["Al", 0.6713, 0.1694, 0.2163], ["O", 0.6484, 0.1251, 0.8652], ["O", 0.1171, 0.9741, 0.4014], ["Al", 0.3053, 0.2824, 0.6896], ["O", 0.9155, 0.7542, 0.9976], ["O", 0.256, 0.5189, 0.1909], ["O", 0.7448, 0.2051, 0.3526], ["Ta", 0.6828, 0.0523, 0.4411], ["O", 0.5651, 0.5484, 0.5497], ["O", 0.1778, 0.4372, 0.4444], ["O", 0.7936, 0.87, 0.1729], ["O", 0.3407, 0.8603, 0.9652], ["O", 0.5109, 0.1521, 0.6933], ["O", 0.3564, 0.857, 0.4126], ["Ta", 0.1787, 0.0468, 0.2135], ["Al", 0.409, 0.8451, 0.2658], ["O", 0.9395, 0.4015, 0.6757], ["O", 0.7114, 0.7179, 0.5101], ["Al", 0.4565, 0.0212, 0.6276], ["Al", 0.2379, 0.4365, 0.0596], ["O", 0.5182, 0.3179, 0.915], ["Al", 0.8199, 0.3315, 0.7429], ["Al", 0.7051, 0.9813, 0.8639], ["O", 0.3331, 0.2046, 0.8225], ["Ta", 0.5883, 0.6448, 0.4154], ["O", 0.3582, 0.4204, 0.7418], ["O", 0.4789, 0.4998, 0.0245], ["O", 0.481, 0.6889, 0.9548], ["O", 0.7717, 0.3656, 0.8876], ["Ta", 0.4204, 0.5199, 0.8487], ["Ta", 0.4054, 0.2452, 0.3867], ["O", 0.1563, 0.3063, 0.6548], ["O", 0.7176, 0.627, 0.9673], ["O", 0.7763, 0.9478, 0.7274], ["Al", 0.6137, 0.2238, 0.6032], ["Al", 0.5875, 0.6091, 0.0555], ["O", 0.8556, 0.1861, 0.7817], ["Ta", 0.7984, 0.8082, 0.6133], ["O", 0.4365, 0.1023, 0.9802], ["O", 0.9102, 0.0496, 0.3387], ["O", 0.1663, 0.658, 0.3944], ["Ta", 0.0659, 0.3892, 0.5544], ["Al", 0.6389, 0.8651, 0.2143], ["O", 0.6491, 0.4654, 0.127], ["O", 0.221, 0.1048, 0.071], ["Al", 0.0757, 0.7027, 0.5139], ["Al", 0.6466, 0.499, 0.6624], ["Ta", 0.31, 0.7143, 0.0305], ["Ta", 0.9122, 0.231, 0.3089], ["O", 0.4066, 0.6575, 0.7548], ["Al", 0.2967, 0.2029, 0.9798], ["O", 0.9395, 0.2511, 0.9932], ["O", 0.5595, 0.9817, 0.5203], ["Ta", 0.7962, 0.1861, 0.9655], ["Al", 0.0515, 0.3073, 0.0722], ["Al", 0.4972, 0.1759, 0.8524], ["O", 0.5022, 0.9149, 0.1522], ["Al", 0.8895, 0.9926, 0.1847], ["O", 0.3586, 0.3215, 0.083], ["O", 0.0399, 0.567, 0.5888], ["O", 0.7896, 0.9349, 0.4864], ["O", 0.2903, 0.147, 0.3211], ["O", 0.8165, 0.0211, 0.962], ["O", 0.0668, 0.4648, 0.082], ["O", 0.6454, 0.7213, 0.1426], ["O", 0.6656, 0.2343, 0.0701], ["O", 0.5833, 0.899, 0.9194], ["O", 0.6522, 0.7592, 0.7224], ["O", 0.9717, 0.0301, 0.5939], ["O", 0.372, 0.7191, 0.1758], ["O", 0.683, 0.3483, 0.6557], ["O", 0.379, 0.3963, 0.3454], ["Ta", 0.0037, 0.6177, 0.0173], ["O", 0.0516, 0.226, 0.2104], ["O", 0.3586, 0.2653, 0.5435], ["Ta", 0.2378, 0.9178, 0.4992], ["O", 0.8695, 0.5981, 0.143], ["O", 0.2798, 0.9237, 0.2133], ["O", 0.5572, 0.1965, 0.4619], ["O", 0.7822, 0.5366, 0.7285], ["O", 0.1779, 0.3105, 0.9839], ["O", 0.4231, 0.616, 0.3817], ["O", 0.1743, 0.7987, 0.5873], ["O", 0.9847, 0.5623, 0.8654], ["O", 0.9537, 0.8008, 0.4915], ["O", 0.5849, 0.5138, 0.8056], ["O", 0.692, 0.5576, 0.3305], ["O", 0.4488, 0.9059, 0.7274], ["Al", 0.9641, 0.959, 0.4592], ["Al", 0.4582, 0.955, 0.0116], ["O", 0.5289, 0.2453, 0.2336], ["O", 0.3109, 0.034, 0.5857], ["O", 0.8252, 0.1339, 0.1551], ["O", 0.2815, 0.5509, 0.9522], ["Al", 0.7749, 0.4952, 0.2143], ["O", 0.7432, 0.14, 0.5807], ["Al", 0.8549, 0.0769, 0.6735], ["Al", 0.9379, 0.5665, 0.715], ["Ta", 0.2771, 0.542, 0.3485], ["Al", 0.7289, 0.5115, 0.8738], ["O", 0.65, 0.0208, 0.2768], ["O", 0.8606, 0.3723, 0.245], ["O", 0.5602, 0.7978, 0.3349], ["O", 0.1442, 0.7044, 0.0423], ["Al", 0.7926, 0.7287, 0.0853], ["O", 0.9785, 0.287, 0.4527], ["O", 0.9024, 0.7201, 0.6958], ["Ta", 0.5271, 0.3423, 0.0799], ["Ta", 0.5155, 0.7809, 0.8016], ["O", 0.0389, 0.9751, 0.1636]]}, "structure_after_r2scan": {"lattice_angstrom": [[11.424, -0.025, 0.107], [-0.025, 11.439, 0.063], [0.107, 0.063, 11.302]], "sites_fractional": [["Al", 0.6715, 0.1691, 0.2159], ["O", 0.6499, 0.1235, 0.867], ["O", 0.1171, 0.9785, 0.3999], ["Al", 0.3051, 0.2862, 0.69], ["O", 0.9159, 0.752, 0.9956], ["O", 0.2582, 0.523, 0.1836], ["O", 0.7435, 0.204, 0.352], ["Ta", 0.6811, 0.0492, 0.4413], ["O", 0.563, 0.5481, 0.5533], ["O", 0.1808, 0.4405, 0.4414], ["O", 0.7929, 0.8679, 0.1723], ["O", 0.3413, 0.8569, 0.972], ["O", 0.5138, 0.1526, 0.6938], ["O", 0.355, 0.8638, 0.4185], ["Ta", 0.1768, 0.0452, 0.2146], ["Al", 0.4071, 0.8466, 0.271], ["O", 0.9394, 0.4033, 0.6749], ["O", 0.7167, 0.7124, 0.512], ["Al", 0.4533, 0.0248, 0.6301], ["Al", 0.2365, 0.4357, 0.0572], ["O", 0.523, 0.3136, 0.9158], ["Al", 0.8207, 0.3294, 0.741], ["Al", 0.706, 0.9807, 0.8664], ["O", 0.3354, 0.2065, 0.822], ["Ta", 0.5911, 0.643, 0.4174], ["O", 0.3589, 0.4233, 0.7415], ["O", 0.4783, 0.499, 0.0216], ["O", 0.4797, 0.6892, 0.9572], ["O", 0.7715, 0.3652, 0.8858], ["Ta", 0.4194, 0.5253, 0.8457], ["Ta", 0.4047, 0.2457, 0.384], ["O", 0.1567, 0.3099, 0.6552], ["O", 0.717, 0.6271, 0.9658], ["O", 0.7776, 0.9466, 0.7291], ["Al", 0.6157, 0.2252, 0.6002], ["Al", 0.586, 0.6081, 0.0557], ["O", 0.8564, 0.1847, 0.7788], ["Ta", 0.8, 0.8061, 0.6144], ["O", 0.4351, 0.0998, 0.9805], ["O", 0.9078, 0.05, 0.3375], ["O", 0.1709, 0.6615, 0.3899], ["Ta", 0.0671, 0.391, 0.5529], ["Al", 0.6381, 0.8633, 0.2156], ["O", 0.647, 0.4647, 0.1276], ["O", 0.2193, 0.1053, 0.0705], ["Al", 0.0771, 0.7046, 0.5098], ["Al", 0.6491, 0.4984, 0.6617], ["Ta", 0.3088, 0.711, 0.0392], ["Ta", 0.912, 0.2305, 0.3101], ["O", 0.4079, 0.6632, 0.7525], ["Al", 0.2962, 0.2036, 0.9788], ["O", 0.9404, 0.2524, 0.9884], ["O", 0.5568, 0.9802, 0.5231], ["Ta", 0.7979, 0.1848, 0.966], ["Al", 0.05, 0.307, 0.0699], ["Al", 0.4994, 0.1742, 0.8529], ["O", 0.5021, 0.9143, 0.1562], ["Al", 0.8884, 0.9918, 0.1821], ["O", 0.357, 0.3207, 0.0809], ["O", 0.0412, 0.5681, 0.5848], ["O", 0.7883, 0.9327, 0.4871], ["O", 0.2893, 0.1465, 0.3231], ["O", 0.8179, 0.0195, 0.9627], ["O", 0.0658, 0.4637, 0.0825], ["O", 0.6433, 0.7193, 0.1443], ["O", 0.6675, 0.2361, 0.0709], ["O", 0.5839, 0.8984, 0.9239], ["O", 0.6519, 0.7624, 0.7231], ["O", 0.9715, 0.0275, 0.5913], ["O", 0.369, 0.7188, 0.1868], ["O", 0.6864, 0.3484, 0.6523], ["O", 0.378, 0.3955, 0.3363], ["Ta", 0.0038, 0.6169, 0.0167], ["O", 0.0507, 0.2246, 0.2088], ["O", 0.3596, 0.2685, 0.5431], ["Ta", 0.2343, 0.9246, 0.5036], ["O", 0.8675, 0.5959, 0.1425], ["O", 0.2793, 0.9244, 0.2152], ["O", 0.556, 0.1946, 0.4614], ["O", 0.7826, 0.5396, 0.7265], ["O", 0.1779, 0.311, 0.9816], ["O", 0.4264, 0.6123, 0.3846], ["O", 0.17, 0.8013, 0.5877], ["O", 0.9862, 0.5619, 0.864], ["O", 0.955, 0.8005, 0.4853], ["O", 0.5853, 0.5124, 0.806], ["O", 0.6946, 0.5526, 0.3339], ["O", 0.4477, 0.9112, 0.7339], ["Al", 0.9631, 0.9578, 0.456], ["Al", 0.4566, 0.9537, 0.0154], ["O", 0.5273, 0.2411, 0.233], ["O", 0.3071, 0.0374, 0.5936], ["O", 0.8255, 0.133, 0.1526], ["O", 0.2808, 0.5523, 0.9507], ["Al", 0.7729, 0.4912, 0.2136], ["O", 0.7428, 0.1379, 0.5791], ["Al", 0.8546, 0.0752, 0.6715], ["Al", 0.9391, 0.5674, 0.7132], ["Ta", 0.2803, 0.5455, 0.3434], ["Al", 0.7287, 0.511, 0.8733], ["O", 0.6508, 0.0196, 0.2759], ["O", 0.8595, 0.3693, 0.2412], ["O", 0.5609, 0.7979, 0.3409], ["O", 0.143, 0.7044, 0.0461], ["Al", 0.7913, 0.7269, 0.0847], ["O", 0.9785, 0.289, 0.4521], ["O", 0.907, 0.7215, 0.6957], ["Ta", 0.5257, 0.3416, 0.0788], ["Ta", 0.515, 0.7851, 0.8046], ["O", 0.038, 0.9735, 0.1642]]}, "run_times": ["r²SCAN and HSE06 on the channel in our DFT code, 2 runs (3 to 12 atoms): 8 to 30 s each on 16 vCPUs (AMD EPYC, Intel Xeon).", "melt, quench and vibrations of the glass with PET-MAD, 6 runs (110 atoms): 2,132 to 2,252 s each on 4 vCPUs (AMD EPYC).", "r²SCAN relaxation of the glass in our DFT code, 6 runs (110 atoms): 205 to 323 s each on 16 vCPUs (AMD EPYC, Intel Xeon).", "levels of the glass in our DFT code, once with HSE06 and twice with dielectric-dependent PBE0, 6 runs (110 atoms): 183 to 778 s each on 16 vCPUs (AMD EPYC, Intel Xeon).", "melt and quench of the film with PET-MAD, 16 runs (128 atoms): 789 to 2,928 s each on 4 vCPUs (AMD EPYC, Intel Xeon).", "relaxation of the sheet on the film with PET-MAD and D3, 16 runs (164 atoms): 311 to 569 s each on 4 vCPUs (AMD EPYC).", "r²SCAN+rVV10 relaxation of the stack in our DFT code, 16 runs (164 atoms): 71 to 203 s each on 16 vCPUs (AMD EPYC, Intel Xeon)."]}